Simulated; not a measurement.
{"formula": "AuTaS3", "space_group": "Pnma", "property": "refractive index and optical absorption", "method": {"name": "r²SCAN by independent particles, moved to HSE06's gap, without excitons, local fields, phonons or spin–orbit coupling", "program": "dft", "known_error": "In our tests on 54 crystals with direct gaps over 1.2 eV, it missed the refractive index measured below the gap by 3% on average, while Abbe numbers were about a quarter too high, and absorption near the edge was often only half the measured."}, "caution": "Some of these results are doubtful; see the notes after them.", "values": {"refractive_index_at_long_wavelengths": 3.2, "electronic_permittivity": 10.3, "refractive_index_at_589_nm": 3.23, "refractive_index_at_589_nm_by_polarisation": {"along a": 2.93, "along b": 3.16, "along c": 3.59}, "birefringence_at_long_wavelengths": 0.34, "birefringence_at_589_nm": 0.663, "abbe_number": null, "onset_of_direct_absorption_at_1_per_μm_eV": 0.97, "onset_above_band_gap_eV": 0.01, "onset_of_direct_absorption_at_10_per_μm_eV": 1.5, "direct_absorption_at_589_nm_per_μm": 12, "efficiency_of_an_ideal_solar_cell_0.5_μm_thick_by_direct_absorption_percent": 30.5}, "structure": {"cell": {"a": 10.029, "b": 3.566, "c": 12.223}, "sites": [["Au", "4c", 0.2481, 0.25, 0.2211], ["Ta", "4c", 0.3876, 0.25, 0.8759], ["S", "4c", 0.2705, 0.25, 0.4222], ["S", "4c", 0.4329, 0.25, 0.0943], ["S", "4c", 0.4266, 0.25, 0.6914]], "relaxed_in": "r²SCAN", "starting_structure": "a calculated one from the Open Quantum Materials Database"}, "ground_state": {"method": "r²SCAN", "program": "dft", "energy_above_hull_meV_per_atom": 84, "magnetic_order": "none"}, "notes_on_the_results": {"notes": ["Every transition is moved up by 0.50 eV, which makes the least direct gap 0.96 eV, as in HSE06. That is also its band gap.", "The transition across r²SCAN's least direct gap, at Γ, is weak: its Kane energy 2|p|²/m is 0.13 eV, as a mean over polarisations (0.00 along a, 0.39 along b and 0.00 along c). The first transition at that point whose mean Kane energy is 1 eV or more lies 1.37 eV higher.", "Some polarisation reaches 1 per μm at 0.96 eV, and at 1.34 eV all of them do, a spread of 0.38 eV. By axis, it is first reached at 1.03 eV along a, 0.96 eV along b and 1.34 eV along c.", "Up to 8 eV, the mean ε₂, smoothed by 0.1 eV, has peaks of 9.1 at 3.5 eV, 7.9 at 4.9 eV, 8.1 at 6.2 eV and 7.6 at 7.4 eV.", "Light of 589 nm lies above the direct gap, so the index there is the real part of a complex one, which we haven't tested and which can change fast with the wavelength. The mean index rises by 0.2514 from 656 to 486 nm, for an Abbe number of 8.9, which doesn't count, since the crystal absorbs at or near those wavelengths.", "Sunlight (AM1.5G) offers 50.7 mA/cm² above the band gap of 0.96 eV, of which a film 500 nm thick on a mirror, with no reflection at its front, absorbs 49.6. With only the radiative loss of a perfect absorber with that gap, a film's efficiency would be 30.5%. That is as uncertain as the absorption near the edge.", "The shift exceeds the gap that it corrects, so the strength of the absorption near the edge is uncertain. If p, d or f levels of Au form a band edge, spin–orbit coupling mixes them, which can brighten a weak or forbidden transition, though not one that parity forbids, and can shrink the spread between polarisations.", "The onsets share the error of HSE06's gap. In our tests on 27 semiconductors to which it gave under 1 eV, HSE06 missed the measured gap by 0.2 eV on average.", "The remaining notes are on the crystal's structure and ground state.", "Another structure of this formula, one built by analogy with a form of AgTaS₃, in space group Cmcm, lies 42 meV per atom below the crystal.", "In r²SCAN, a gap as narrow as this crystal's is often half the real one, or less."]}, "run_times": {"this_property": ["HSE06 single point with band energies (20 atoms, 48 k-points, bands at 2 k-points): 38 s on 32 vCPUs (Intel Xeon).", "HSE06 single point (20 atoms, 48 k-points): 35 s on 32 vCPUs (Intel Xeon).", "r²SCAN single point with independent-particle optics (20 atoms, 84 k-points, 42-point k-mesh for the optics, 203 bands, k·p interpolation between the k-points): 3.6 min on 4 vCPUs (Intel Xeon).", "r²SCAN single point with independent-particle optics (20 atoms, 84 k-points, 1 k-point for the optics, 45 empty bands): 90 s on 4 vCPUs (Intel Xeon).", "Together these used 59 vCPU-minutes."]}}